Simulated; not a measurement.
{"material": "amorphous SiO₂/largely crystalline HfO₂ with an oxide layer of 75% Ta and 25% P", "family": "dipole layers between amorphous silica and largely crystalline hafnia", "design": {"dopant": "Ta", "codopant": "P", "share": 25}, "added_cations_1e14_per_cm2": {"P": 1.81, "Ta": 5.44}, "method": "Learned potentials made this structure. NEP89 quenched the two films, and PET-MAD relaxed them, and then, with every mass set to 25 u, melted the middle of the stack at 5000 K, held it at 3200 K for 4.5 ps, cooled it to 1400 K in 9 ps and then to 100 K, and relaxed it. r²SCAN at 500 eV (PAW, Γ point, dipole correction) then relaxed it for up to 12 steps, towards 0.12 eV/Å. Atoms tagged 0 stayed where the potentials put them, and those tagged 2 moved as one body. The undoped stacks' and crystalline oxides' values were calculated beforehand in the DFT code, with the same PAW files. A threshold shift is the vacuum step of a blank, which is the same stack with a layer of HfO₂, less this stack's. In trials with P alone, no chain of bonds joined the silica to the hafnia in 3 of 16 cells. The shift of such a cell is that of two separate faces with the oxide between them, and not of a bonded gate stack.", "check_against_measurements": "This method missed its check: for six elements, differences between mean shifts were 0.32 V off, where 0.25 was allowed and predicting no change gives 0.44. That supports a large change's direction, and not its size. The other quantities are unchecked.", "limits": "There is no silicon channel, gate metal or fixed charge, and the layer was put at the interface by hand. The potentials have no explicit long-range electrostatics. PET-MAD's energies favour large dipoles more than r²SCAN's do, so it probably exaggerates differences between layers. The slab's free faces can set its gap. The melt's height is fixed by an assumed volume for each oxide, which the added thickness mostly repeats.", "note": "This is one small glass. Its step scatters from glass to glass by 0.6 to 1.2 V, depending on the layer, so only the mean of many is a prediction. A state's shares are as the DFT code divides it among the atoms, and another division would give other shares.", "zero_of_the_shifts": "The blank only adds HfO₂ to HfO₂, which should shift nothing, yet its vacuum step lies 0.26 ± 0.05 V from that of the stack with no layer, for an unknown cause. So the zero of these shifts is unsure by about that much, and those from the blank were mostly more negative than the measured ones. This layer's mean shift is negative from the blank and positive from the stack with no layer, so the calculation doesn't show which way it moves a threshold.", "threshold_shift_of_all_cells_V": {"mean": -0.209, "standard_error": 0.077, "cells": 125, "mean_from_the_stack_with_no_layer": 0.042}, "r2SCAN": {"vacuum_step_hafnia_less_silica_eV": -0.471, "slab_gap_eV": 2.844, "highest_filled_state_shares": {"O": 0.95, "Si": 0.0, "Hf": 0.05, "Ta": 0.0, "P": 0.0}, "lowest_empty_state_shares": {"O": 0.34, "Si": 0.0, "Hf": 0.04, "Ta": 0.61, "P": 0.0}, "threshold_shift_V": -1.528, "largest_force_left_eV_per_angstrom": 0.112, "dopants": {"P": {"effective_coordination_number": 3.98, "oxygen_bond_angstrom": 1.538, "share_of_its_oxygens_on_Si": 0.25, "share_of_its_oxygens_on_Hf": 0.25}, "Ta": {"effective_coordination_number": 4.95, "oxygen_bond_angstrom": 1.938, "share_of_its_oxygens_on_Si": 0.08, "share_of_its_oxygens_on_Hf": 0.69}}, "Si_O_Si_bridges": 45, "oxygens_on_one_Si": 6, "O_O_bonds": 0}, "HSE06_on_that_structure": {"vacuum_step_hafnia_less_silica_eV": -0.506, "slab_gap_eV": 3.91}, "structure_from_the_learned_potentials": {"cell_angstrom": [10.5, 10.5, 30.0], "elements": "O O O O Si O O Si O O O Si O O Si O O Si O O O O O O O O O O Si O Si O Si O O Si O Si O O O O Si O Si O O Si O O Si Si Si O O Si O O O O O Si Si O Si Si O Si Si Si O O O O O O O O O O O Hf Hf O Hf Hf O O O O O O O O O O O O O Hf O Hf O Hf O O O Hf O O O O Hf O O O O O Hf O Hf O Hf Hf Hf Hf Hf Hf Hf Hf O O O Hf Hf O O Hf O O O Hf O Hf O O Ta O O O O O Ta O O O Ta O O Ta Ta O O P O O Ta O P O O O", "tags": "1011110101001111001100110100100110001000100101010101011100000001010010011121111122212121112221212222221212111222111122121121111121221222222211121111111111111111111111111111", "positions_angstrom": [[1.108, 1.879, 9.983], [8.316, 8.392, 5.479], [4.803, 3.772, 11.841], [0.838, 0.132, 12.262], [1.507, 2.739, 11.305], [8.213, 4.652, 12.01], [6.318, 6.711, 5.3], [4.071, 3.63, 10.309], [1.421, 1.264, 5.554], [6.544, 0.674, 10.333], [6.534, 1.057, 5.979], [5.37, 5.598, 5.992], [4.025, 10.443, 10.439], [4.432, 4.84, 9.339], [8.733, 8.674, 11.443], [0.159, 3.359, 11.994], [9.181, 1.003, 5.62], [1.27, 0.757, 8.851], [8.24, 10.026, 12.164], [8.338, 2.07, 11.726], [0.269, 9.429, 5.755], [5.67, 9.144, 5.787], [8.105, 7.381, 12.194], [3.909, 7.237, 9.569], [2.613, 5.385, 7.595], [6.318, 6.188, 10.755], [7.86, 4.992, 8.156], [8.038, 2.604, 7.337], [4.877, 6.922, 10.883], [3.978, 0.631, 5.755], [2.709, 4.539, 6.211], [8.98, 6.161, 10.086], [3.903, 9.436, 11.689], [3.137, 3.019, 6.508], [5.168, 0.045, 8.052], [8.206, 8.943, 8.379], [1.168, 9.859, 9.656], [0.126, 0.5, 6.137], [1.202, 4.577, 5.618], [2.591, 0.856, 7.924], [2.499, 3.836, 10.608], [9.595, 8.329, 7.8], [6.825, 8.054, 6.061], [5.104, 8.357, 11.594], [2.78, 1.459, 6.423], [4.617, 2.286, 9.608], [8.992, 4.563, 5.816], [7.863, 6.069, 11.287], [10.44, 6.802, 5.826], [6.306, 0.984, 12.963], [10.389, 5.257, 6.299], [1.062, 9.432, 11.225], [3.793, 6.082, 8.435], [10.316, 8.426, 11.383], [9.334, 3.589, 9.838], [7.36, 0.81, 11.734], [3.939, 5.173, 5.323], [8.042, 10.459, 7.813], [7.034, 8.044, 7.69], [0.086, 0.824, 7.75], [4.993, 6.322, 7.392], [9.786, 8.22, 6.185], [7.77, 4.099, 6.806], [8.114, 8.836, 9.954], [9.235, 4.966, 9.026], [5.111, 0.732, 9.546], [6.305, 4.276, 6.148], [5.329, 0.082, 6.429], [9.137, 3.421, 11.44], [7.97, 1.132, 6.702], [10.423, 5.112, 7.934], [2.473, 8.697, 11.593], [4.428, 3.516, 21.038], [2.857, 5.862, 17.196], [5.71, 7.079, 24.646], [9.949, 7.065, 21.058], [6.976, 3.465, 20.552], [5.882, 10.069, 19.51], [3.148, 0.41, 18.223], [1.16, 1.491, 15.38], [8.472, 1.828, 22.884], [1.752, 8.825, 24.272], [4.339, 0.076, 23.173], [4.926, 2.276, 18.774], [9.586, 3.578, 23.173], [5.943, 5.117, 20.668], [5.751, 5.323, 22.69], [0.74, 4.498, 16.146], [6.884, 8.14, 17.509], [7.278, 6.184, 19.627], [8.152, 7.074, 24.698], [2.9, 0.076, 24.697], [3.223, 5.326, 22.885], [9.904, 2.286, 18.102], [0.459, 7.078, 24.644], [9.807, 3.661, 20.987], [5.71, 3.575, 24.648], [0.502, 8.824, 22.687], [2.9, 3.575, 24.7], [1.752, 5.325, 24.272], [8.151, 0.075, 24.696], [7.004, 8.825, 24.273], [2.208, 4.703, 19.871], [1.752, 1.824, 24.272], [5.275, 6.558, 16.237], [0.5, 5.326, 22.686], [10.02, 0.022, 21.071], [0.346, 8.776, 20.47], [4.378, 6.697, 20.95], [3.223, 1.827, 22.884], [8.474, 8.825, 22.883], [8.472, 5.327, 22.882], [6.69, 5.912, 17.831], [5.019, 5.307, 18.759], [2.416, 2.108, 12.462], [7.956, 0.605, 17.226], [8.151, 3.577, 24.7], [5.75, 1.818, 22.69], [2.98, 2.842, 19.732], [0.5, 1.817, 22.688], [4.093, 1.837, 16.987], [4.166, 0.649, 20.926], [7.003, 1.824, 24.274], [0.26, 5.35, 20.381], [3.378, 6.517, 19.278], [7.75, 9.84, 18.699], [9.925, 1.841, 20.185], [2.055, 0.666, 13.762], [4.337, 3.577, 23.176], [6.045, 1.74, 20.496], [2.9, 7.075, 24.698], [5.751, 8.824, 22.69], [1.397, 1.845, 20.08], [9.589, 0.077, 23.171], [7.003, 5.326, 24.274], [3.223, 8.826, 22.883], [0.46, 3.578, 24.642], [4.338, 7.078, 23.173], [5.71, 0.077, 24.646], [0.459, 0.076, 24.644], [9.501, 9.018, 18.998], [0.843, 6.121, 17.346], [3.776, 1.246, 15.004], [9.589, 7.076, 23.171], [10.003, 5.313, 18.554], [6.378, 1.908, 15.479], [3.89, 5.37, 15.528], [7.918, 1.05, 19.891], [2.646, 6.807, 14.67], [3.171, 4.462, 13.78], [3.309, 8.672, 16.091], [4.351, 3.759, 16.224], [0.585, 2.719, 16.644], [2.37, 9.043, 20.264], [9.297, 2.671, 15.556], [0.904, 7.77, 16.2], [5.23, 8.6, 16.596], [1.663, 9.176, 14.329], [4.291, 8.196, 18.424], [3.875, 9.872, 19.526], [5.417, 0.398, 14.497], [2.321, 2.745, 17.632], [3.936, 6.049, 11.927], [2.11, 8.111, 15.285], [5.348, 5.333, 13.906], [3.965, 10.238, 13.117], [7.844, 2.379, 16.584], [5.234, 0.006, 16.709], [4.33, 4.864, 12.861], [5.844, 9.07, 14.786], [7.351, 4.098, 17.257], [1.361, 6.992, 19.19]]}, "structure_after_r2SCAN": {"cell_angstrom": [10.5, 10.5, 30.0], "elements": "O O O O Si O O Si O O O Si O O Si O O Si O O O O O O O O O O Si O Si O Si O O Si O Si O O O O Si O Si O O Si O O Si Si Si O O Si O O O O O Si Si O Si Si O Si Si Si O O O O O O O O O O O Hf Hf O Hf Hf O O O O O O O O O O O O O Hf O Hf O Hf O O O Hf O O O O Hf O O O O O Hf O Hf O Hf Hf Hf Hf Hf Hf Hf Hf O O O Hf Hf O O Hf O O O Hf O Hf O O Ta O O O O O Ta O O O Ta O O Ta Ta O O P O O Ta O P O O O", "tags": "1011110101001111001100110100100110001000100101010101011100000001010010011121111122212121112221212222221212111222111122121121111121221222222211121111111111111111111111111111", "positions_angstrom": [[1.089, 1.874, 9.976], [8.316, 8.392, 5.479], [4.762, 3.763, 11.824], [0.797, 0.132, 12.187], [1.48, 2.726, 11.304], [8.207, 4.665, 12.014], [6.318, 6.711, 5.3], [4.038, 3.618, 10.296], [1.421, 1.264, 5.554], [6.523, 0.67, 10.334], [6.534, 1.057, 5.979], [5.37, 5.598, 5.992], [4.001, 10.431, 10.423], [4.414, 4.834, 9.337], [8.713, 8.676, 11.435], [0.128, 3.34, 11.991], [9.181, 1.003, 5.62], [1.27, 0.757, 8.851], [8.248, 10.04, 12.145], [8.28, 2.087, 11.735], [0.269, 9.429, 5.755], [5.67, 9.144, 5.787], [8.091, 7.385, 12.191], [3.919, 7.244, 9.554], [2.613, 5.385, 7.595], [6.319, 6.187, 10.744], [7.86, 4.992, 8.156], [8.038, 2.604, 7.337], [4.88, 6.922, 10.871], [3.978, 0.631, 5.755], [2.709, 4.539, 6.211], [8.98, 6.161, 10.084], [3.864, 9.416, 11.664], [3.137, 3.019, 6.508], [5.168, 0.045, 8.052], [8.206, 8.943, 8.379], [1.166, 9.842, 9.618], [0.126, 0.5, 6.137], [1.202, 4.577, 5.618], [2.591, 0.856, 7.924], [2.467, 3.825, 10.599], [9.595, 8.329, 7.8], [6.825, 8.054, 6.061], [5.085, 8.356, 11.586], [2.78, 1.459, 6.423], [4.589, 2.277, 9.594], [8.992, 4.563, 5.816], [7.861, 6.074, 11.281], [10.44, 6.802, 5.826], [6.26, 0.924, 12.959], [10.389, 5.257, 6.299], [1.036, 9.413, 11.182], [3.793, 6.082, 8.435], [10.291, 8.409, 11.344], [9.307, 3.59, 9.841], [7.326, 0.807, 11.744], [3.939, 5.173, 5.323], [8.042, 10.459, 7.813], [7.034, 8.044, 7.69], [0.086, 0.824, 7.75], [4.993, 6.322, 7.392], [9.786, 8.22, 6.185], [7.77, 4.099, 6.806], [8.087, 8.826, 9.949], [9.235, 4.966, 9.026], [5.094, 0.726, 9.546], [6.305, 4.276, 6.148], [5.329, 0.082, 6.429], [9.106, 3.418, 11.442], [7.97, 1.132, 6.702], [10.423, 5.112, 7.934], [2.44, 8.67, 11.55], [4.251, 3.468, 20.954], [2.675, 5.849, 17.144], [5.515, 7.021, 24.557], [9.763, 7.008, 20.962], [6.791, 3.408, 20.502], [5.717, 9.99, 19.435], [2.981, 0.348, 18.134], [1.043, 1.463, 15.311], [8.278, 1.769, 22.795], [1.558, 8.766, 24.184], [4.144, 0.018, 23.084], [4.766, 2.228, 18.698], [9.392, 3.519, 23.084], [5.751, 5.06, 20.59], [5.556, 5.264, 22.601], [0.652, 4.463, 16.045], [6.731, 8.063, 17.433], [7.104, 6.104, 19.55], [7.957, 7.015, 24.61], [2.705, 0.017, 24.608], [3.029, 5.268, 22.796], [9.75, 2.236, 18.02], [0.264, 7.019, 24.556], [9.616, 3.601, 20.895], [5.515, 3.517, 24.559], [0.307, 8.765, 22.599], [2.706, 3.517, 24.612], [1.557, 5.267, 24.184], [7.956, 0.016, 24.608], [6.81, 8.766, 24.185], [2.015, 4.658, 19.812], [1.558, 1.765, 24.184], [5.081, 6.514, 16.177], [0.306, 5.268, 22.597], [9.842, -0.047, 20.985], [0.177, 8.704, 20.389], [4.188, 6.658, 20.877], [3.028, 1.768, 22.795], [8.28, 8.766, 22.795], [8.277, 5.268, 22.794], [6.508, 5.843, 17.766], [4.826, 5.271, 18.691], [2.382, 2.084, 12.456], [7.826, 0.517, 17.127], [7.956, 3.519, 24.611], [5.556, 1.759, 22.602], [2.802, 2.803, 19.658], [0.305, 1.758, 22.6], [3.926, 1.801, 16.935], [3.981, 0.616, 20.827], [6.808, 1.765, 24.186], [0.058, 5.29, 20.285], [3.184, 6.504, 19.217], [7.589, 9.789, 18.619], [9.772, 1.779, 20.122], [1.974, 0.629, 13.735], [4.143, 3.518, 23.088], [5.882, 1.69, 20.427], [2.706, 7.017, 24.609], [5.556, 8.765, 22.601], [1.234, 1.786, 19.997], [9.394, 0.018, 23.082], [6.808, 5.267, 24.186], [3.028, 8.767, 22.794], [0.265, 3.519, 24.553], [4.144, 7.019, 23.085], [5.516, 0.018, 24.557], [0.264, 0.017, 24.556], [9.335, 8.962, 18.921], [0.658, 6.095, 17.256], [3.668, 1.21, 14.952], [9.394, 7.018, 23.082], [9.838, 5.225, 18.432], [6.249, 1.877, 15.464], [3.678, 5.346, 15.475], [7.754, 1.011, 19.781], [2.426, 6.765, 14.614], [3.051, 4.478, 13.681], [3.163, 8.653, 15.98], [4.121, 3.726, 16.155], [0.428, 2.691, 16.556], [2.232, 8.923, 20.148], [9.151, 2.654, 15.496], [0.743, 7.793, 16.164], [5.087, 8.538, 16.53], [1.498, 9.143, 14.24], [4.132, 8.143, 18.325], [3.72, 9.826, 19.442], [5.324, 0.359, 14.488], [2.148, 2.695, 17.582], [3.921, 6.051, 11.892], [1.937, 8.094, 15.224], [5.25, 5.286, 13.908], [3.882, 10.203, 13.093], [7.731, 2.325, 16.571], [5.086, -0.045, 16.639], [4.266, 4.854, 12.83], [5.731, 9.021, 14.737], [7.186, 4.024, 17.241], [1.151, 6.93, 19.105]]}, "run_times": ["melt and quench of 2 cells with the learned potential PET-MAD, 64 runs (172 atoms): 3,131 to 8,071 s each on 4 vCPUs (AMD EPYC).", "r²SCAN relaxation, 128 runs (172 atoms): 114 to 1,486 s each on 16 vCPUs (AMD EPYC, Intel Xeon).", "HSE06 single point, 4 runs (172 atoms): 612 to 1,026 s each on 16 vCPUs (AMD EPYC, Intel Xeon)."]}